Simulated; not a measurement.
{"formula": "CH7F5N4Zr", "space_group": "Pnma", "property": "band gap under pressure", "method": {"name": "r²SCAN+rVV10, from cells of slightly less and more volume with the shape and atoms relaxed, at 0 K", "program": "dft", "known_error": "In our tests of r²SCAN on nine mostly stiff crystals without moments, the gap's dE/d ln V was on average 1.0 eV from the measured one and its dE/dP 7 meV per GPa, though a soft crystal's error per GPa can be many times that."}, "notes": ["Its molecules, chains or layers are only weakly bound to one another, so the modulus, and any slope per GPa, is rough.", "The remaining notes are on the crystal's structure and ground state.", "The gap in r²SCAN+rVV10 is typically 20 to 30% too narrow, by our tests."], "caution": "Some of these results are doubtful; see the notes after them.", "values": {"gap_slope_with_pressure_meV_per_GPa": -59.4, "gap_slope_with_log_volume_eV": 1.56, "least_direct_gap_slope_with_log_volume_eV": 1.33, "hydrostatic_bulk_modulus_GPa": 26.3}, "structure": {"cell": {"a": 6.622, "b": 6.698, "c": 15.903}, "sites": [["Zr", "4c", 0.0704, 0.25, 0.2072], ["C", "4c", 0.1105, 0.25, 0.5546], ["N", "4c", 0.0031, 0.25, 0.6257], ["N", "4c", 0.0156, 0.25, 0.4812], ["N", "4c", 0.2922, 0.25, 0.8781], ["N", "4c", 0.3107, 0.25, 0.5593], ["H", "4c", 0.072, 0.25, 0.6826], ["H", "4c", 0.093, 0.25, 0.4267], ["H", "4c", 0.3777, 0.25, 0.6163], ["H", "4c", 0.3987, 0.25, 0.5071], ["H", "4c", 0.3629, 0.25, 0.0197], ["H", "8d", 0.241, 0.1286, 0.8463], ["F", "4c", 0.0726, 0.25, 0.0832], ["F", "4c", 0.2548, 0.25, 0.3221], ["F", "4c", 0.3798, 0.25, 0.1822], ["F", "8d", 0.0577, 0.5438, 0.2177]], "relaxed_in": "r²SCAN+rVV10", "starting_structure": "a measured one from the Crystallography Open Database"}, "ground_state": {"method": "r²SCAN+rVV10", "program": "dft", "energy_above_hull_meV_per_atom": 76, "band_gap_eV": 4.96, "magnetic_order": "none"}, "notes_on_the_results": {"notes": ["With 2% less and more volume (steps of 0.02 in ln V), and the shape and atoms relaxed, the pressure changes by +0.57 and −0.48 GPa, which is a bulk modulus of 26.3 GPa. Each 1% of volume changes a by 0.18%, b by 0.64% and c by 0.18%.", "The r²SCAN+rVV10 gap changes by −29 meV when squeezed and by +34 meV when stretched, so dE/d ln V is 1.56 eV and dE/dP is −59.4 meV per GPa.", "The least direct gap changes by −24 meV when squeezed and by +29 meV when stretched, so its dE/d ln V is 1.33 eV and its dE/dP is −50.6 meV per GPa.", "Its elastic constants didn't settle whether the structure is mechanically stable, and these results are for it with its symmetry kept."]}, "run_times": {"this_property": ["r²SCAN+rVV10 relaxation in a fixed cell, 8 runs (72 atoms, 60 k-points): from 43 s (2 steps) to 3.6 min (7 steps) on 16 vCPUs, summing to 11 min.", "r²SCAN+rVV10 single point with band energies, 3 runs (72 atoms, 18 k-points, bands at 37 k-points): 22 to 57 s each on 16 vCPUs, summing to 1.8 min.", "Together these used 3.5 vCPU-hours."]}}